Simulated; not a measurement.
{"formula": "HgGa2I2", "space_group": "R-3m", "property": "relaxed structure and formation energy", "method": {"name": "r²SCAN+rVV10", "program": "dft", "known_error": "On layered crystals in our tests, it missed measured formation enthalpies by 0.08 eV per atom and volumes by 1.9% on average. Its competing phases and elements may have used any of our builds. Put on one zero, their energies agreed within 0.13 meV per atom in nine of ten, but about one magnetic run in fifty ended in another state."}, "notes": ["The values with spin–orbit coupling rest on a further run, with no atom moved. All the others leave it out.", "The hull is built from a list of measured and predicted phases of these elements, in the same method. Most of those were relaxed by a learned potential and then loosely by DFT, which in a few left the potential's cell as it was.", "The formation energy is relative to solid Hg, α-Ga and solid I₂.", "Our list of phases has no other structure of this formula, so none was compared.", "With spin–orbit coupling a gap in r²SCAN+rVV10 is usually too narrow, so it needn't be nearer the real one than the gap without."], "caution": "Some of these results are doubtful; see the notes after them.", "values": {"formation_energy_eV_per_atom": -0.214, "energy_above_hull_meV_per_atom": 86, "cohesive_energy_eV_per_atom": 2.16, "band_gap_eV": 0.46, "gap_is_direct": false, "least_direct_gap_eV": 1.61, "density_g_per_cm3": 6.16, "volume_Å3_per_atom": 32.0, "magnetic_order": "none", "formation_energy_with_spin_orbit_eV_per_atom": -0.205, "band_gap_with_spin_orbit_eV": 0.26, "least_direct_gap_with_spin_orbit_eV": 1.44, "dimensions_of_bonding": 2, "is_polar": false, "nearest_neighbours_Å": {"Hg–Ga": 2.95, "Ga–I": 3.01}, "neighbours": {"Hg": "6 Ga at 2.95 Å [octahedron, angles 83 to 97°]", "Ga": "3 Hg at 2.95 Å and 3 I at 3.01 Å", "I": "3 Ga at 3.01 Å"}, "shortest_distances_of_other_pairs_Å": {"Ga–Ga": 3.9}, "lowest_mixture_of_other_formulas": [{"formula": "GaI2", "space_group": "C2/m", "share_of_atoms": 0.6, "formation_energy_eV_per_atom": -0.499, "structure_is_by_analogy": true}, {"formula": "Ga", "share_of_atoms": 0.2}, {"formula": "Hg", "share_of_atoms": 0.2}], "energy_above_that_mixture_meV_per_atom": 86}, "structure": {"cell": {"a": 4.421, "c": 28.356}, "sites": [["Hg", "3a", 0, 0, 0], ["Ga", "6c", 0, 0, 0.3854], ["I", "6c", 0, 0, 0.2254]], "relaxed_in": "r²SCAN+rVV10", "before_relaxation": {"source": "a calculated one from the Alexandria database", "space_group": "R-3m", "cell": {"a": 4.553, "c": 30.398}, "sites": [["Hg", "3a", 0, 0, 0], ["Ga", "6c", 0, 0, 0.3866], ["I", "6c", 0, 0, 0.2293]]}}, "notes_on_the_results": {"notes": ["DFT reaches this structure both by itself and after a learned potential has taken the relaxation's first steps. No distortion of lower symmetry was looked for, except any that an order of spins or orbitals brings, so the crystal may be unstable against one.", "With a gap as narrow as this crystal's, r²SCAN+rVV10 can put the wrong valley lowest, as it does in Ge.", "Through its 3 I, Ga shares corners with 6 Ga (Ga–I–Ga 95°). That count leaves out Hg.", "The strongest bonds, judged by their lengths, form layers, and the shortest contact between those is I–I at 4.19 Å.", "The GaI₂ in the mixture lies 15 meV per atom below a measured form, which is in space group R3c (COD 1537330).", "No moments survive from a start with parallel spins.", "The band gap is indirect, from the zone-boundary point k = (0, 0, 1.5) to the zone-boundary point k = (0.5, 0, 0.5). The least direct gap lies at a point near k = (0.11, 0, 0.81). Here k is in the reciprocal axes of the conventional cell.", "In r²SCAN+rVV10, a gap as narrow as this crystal's is often half the real one, or less."]}, "run_times": {"relaxation_and_ground_state": ["The learned potential PET-MAD, first guess at the structure, which DFT may not use (5 atoms): 8 s on 4 vCPUs (AMD EPYC).", "r²SCAN+rVV10 single point, 5 runs (5 atoms): from 6 s (100 k-points) to 12 s (392 k-points) on 4 vCPUs (Intel Xeon), summing to 52 s.", "r²SCAN+rVV10 relaxation, 2 runs (5 atoms, 338 k-points): 9 s (5 steps) and 20 s (9 steps) on 16 vCPUs (Intel Xeon).", "r²SCAN+rVV10 relaxation, 3 runs (5 atoms): from 13 s (50 k-points, 4 steps) to 18 s (49 k-points, 5 steps) on 4 vCPUs (Intel Xeon), summing to 45 s.", "r²SCAN+rVV10 single point with band energies, 4 runs (5 atoms, 196 k-points): from 9 s (bands at 19 k-points) to 15 s (bands at 95 k-points) on 4 vCPUs (Intel Xeon), summing to 48 s.", "r²SCAN+rVV10+SOC single point with band energies (5 atoms, 100 k-points, bands at 10 k-points): 14 s on 4 vCPUs (Intel Xeon).", "r²SCAN+rVV10+SOC single point with band energies (5 atoms, 100 k-points, with a search for the band edges over many further k-points): 4 s on 16 vCPUs (AMD EPYC).", "Together these used 20 vCPU-minutes."]}}